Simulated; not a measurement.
{"formula": "In(SH)S", "space_group": "Pmn2_1", "property": "band gap", "method": {"name": "HSE06, without phonons or spin–orbit coupling, but for the values that name the coupling", "program": "dft", "known_error": "In our tests on 150 semiconductors to which it gave 1 to 4 eV, HSE06 missed the measured gap by 0.3 eV on average, and was up to about 1 eV too narrow in ionic ones."}, "notes": ["HSE06's band edges were sought on its k-mesh, at points where the ground state's bands lie at or near their edges, and where its own levels pointed to a narrower gap. So a place that symmetry doesn't fix is usually taken from those bands, and is only rough.", "Coordinates of k are in the reciprocal axes of the conventional cell."], "values": {"band_gap_eV": 1.91, "gap_type": "indirect", "valence_top_at": "near k = (0.05, 0.5, 0)", "conduction_bottom_at": "Γ", "least_direct_gap_eV": 1.97, "least_direct_gap_at": "Γ", "band_gap_with_spin_orbit_eV": 1.9}, "structure": {"cell": {"a": 3.879, "b": 5.805, "c": 6.55}, "sites": [["In", "2a", 0, 0.2183, 0], ["H", "2a", 0, 0.3325, 0.4656], ["S", "2a", 0, 0.0083, 0.6477], ["S", "2a", 0, 0.5163, 0.3323]], "relaxed_in": "r²SCAN", "starting_structure": "a calculated one, made by putting other elements into a structure from the Materials Project or the Crystallography Open Database and relaxing it with the learned potential PET-OMat"}, "ground_state": {"method": "r²SCAN", "program": "dft", "energy_above_hull_meV_per_atom": 18, "band_gap_eV": 1.45, "magnetic_order": "none"}, "notes_on_the_results": {"notes": ["The gap with spin–orbit coupling is HSE06's, less the 0.01 eV that the coupling takes from the gap in r²SCAN on this structure."]}, "run_times": {"this_property": ["HSE06 single point with band energies (8 atoms, 108 k-points, bands at 8 k-points): 22 s on 16 vCPUs (Intel Xeon).", "r²SCAN+SOC single point with band energies (8 atoms, 60 k-points, with a search for the band edges over many further k-points): 11 s on 16 vCPUs (Intel Xeon).", "Together these used 8.8 vCPU-minutes.", "Of these, the runs added for a study of the band edges with spin–orbit coupling (methods run: r²SCAN+SOC) used 2.9 vCPU-minutes.", "A calculation may also rest on runs that weren't added for it."]}}